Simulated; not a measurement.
{"defect": "interstitial F", "place": "4.6 Å into the amorphous HfO₂ from interface 1, amorphous InGaZn₄O₇ under amorphous HfO₂", "stack": "amorphous HfO₂ on amorphous InGaZn₄O₇", "series": ["interstitial F in a stack of amorphous HfO₂ on amorphous InGaZn₄O₇, by its depth at interface 1, amorphous InGaZn₄O₇ under amorphous HfO₂"], "model": "The clean cell has 263 atoms and is 11.0 × 11.0 Å in the plane. It repeats 14 Å of amorphous InGaZn₄O₇ and 12 Å of amorphous HfO₂, with no vacuum. The periodic stack has 14 Å of amorphous InGaZn₄O₇ and 12 Å of amorphous HfO₂, with two abrupt interfaces and no hydrogen. Both glasses were melted and quenched together, with walls to keep their cations from mixing, on the learned potential NEP89, and then annealed on the learned potential PET-MAD, while a restraint kept the layers from polarising along the normal. This one was chosen from 10 that r²SCAN relaxed, by their energies, gaps, built-in fields and odd coordinations. r²SCAN aged it by keeping whichever of 560 local disturbances lowered it, and relaxed its atoms and its period at a fixed area. It is one model of many possible local structures.", "method": "Plane-wave PAW DFT in our DFT code, with waves that fade out about a cutoff of 510 eV and end at 561, the one k-point (¼, ¼, ¼) and 0.01 eV of Gaussian smearing. The meta-GGA r²SCAN and the screened hybrid HSE06 each relaxed all the atoms, at a fixed lattice. The learned potential PET-MAD, which knows no charge, relaxed 105 starts near this site and proposed 32 forms. Rough neutral single points, and then the relaxed states' orbitals, suggested which charges could be stable with the Fermi level between about -0.1 and 4.1 eV on HSE06's scale below. No charge past ±4 was tried, nor past ±2 in a cell that differs from the clean one only by an O atom or an added H. r²SCAN relaxed the likeliest forms, and some that were built by rule, with the charge +1, 0 or −1. In each charge that it held, it also relaxed any new form among the lowest two that another learned potential found from those forms and 32 or more distortions. That search had two rounds, whose starts and forms are counted together, repeats included. The second had more and other distortions, and handed up to twice as many forms to r²SCAN. The search also started again from lower forms that other searches of this cell had reached. HSE06 relaxed the lowest of them and further starts, with the charge +1, 0 or −1. Each charge's lowest state was then solved again, in every functional, with a free spin and a search for lower electronic states. A charge counts only if it stays at the defect. Its periodic images are removed by this study's own solution of Komsa and Pasquarello's model, with a Gaussian charge and a fitted dipole between layers of calculated permittivity, lined up at the far atoms. As a check, HSE06 relaxed each state again in a cell of twice the area, without that search. A layer's band edges are calculated apart, in the same functional on a k-mesh, and lined up by the potential at its inner atoms. They are the bulk material's, and lack a thin layer's confinement, though a monolayer's are those of the lone sheet. A crystal's have r²SCAN's shift from spin–orbit coupling, which nothing else has, and a glass's lie in the tails of its bands. No energy has vibrations or temperature.", "known_errors": "Against 10 measured levels of dangling bonds at Si and SiC under SiO₂, HSE06 was 0.58 eV off on average (28% of the gap). That failed our check, as it did no better between like cases than predicting no change. On Si its +1/0 levels were on average 0.31 eV too low (28%), and its 0/−1 levels 0.13 eV too high (12%). On SiC those of a C adatom over a second-layer C, which may not be the measured centre, were 2.01 eV too high (62%). Against 46 measured levels of main-group defects in bulk crystals, placed in the middle of such stacks' channels, HSE06 gave a value for 43, and was 0.13 eV off on average (7% of the gap). That missed our marks, but beat predicting no change between like cases. Against 24 measured levels of transition metals placed likewise, HSE06 was 0.18 eV off on average (13% of the gap). That passed our check. Against 9 measured levels in insulators, which are less surely assigned, HSE06 gave a value for 7, and was 0.54 eV off on average (8% of the insulator's calculated gap), mostly too low. That missed our marks, but beat predicting no change between like cases. Against 36 measured valence offsets at insulators, HSE06 was 0.73 eV off on average (36% of their size), mostly too low. That missed our marks, but beat predicting no change between like cases. HSE06's isotropic hyperfine couplings were a median of 22% from 9 measured ones. That missed our marks, but beat predicting no change between like cases. A 4×4 k-mesh moved r²SCAN's formation energies of seven defects by up to 0.03 eV (about 1%) in a stack on Si that is 12 Å wide, and a Si vacancy's by 0.18 eV (about 5%) in one of 11 Å. The search for forms had one round unless the method says two, and it can miss a lower one, above all in a glass. After one round, a harder search put some charge over 0.1 eV lower in r²SCAN in 18 of 70 random defects, by 0.55 eV on average (19% of those formation energies) and up to 1.3. After two, a third round did so in 8 of 50 others, by 0.47 eV on average (23% of those formation energies) and up to 1.0. A state with fewer than two unpaired electrons had our DFT code's light search for lower electronic states, and its standard one lowered none of 180 such states. In 139 defects, VASP's r²SCAN levels on the same structures differed by 0.02 eV on average (0.8% of the first layer's HSE06 gap).", "notes": ["In HSE06 these atoms have left their sites in the clean stack, by up to 2.3 Å: in charge +1 and 0, O80. The energies and levels of such a charge include that rearrangement.", "In HSE06's charge +1 the stack's own anions have bonded to each other (O80–O251), which takes two holes. A level that makes such a bond may be the stack's own, and the search reaches it beside only some defects.", "In HSE06's charge +1 the added atom has pushed one of the stack's own over 2 Å away. The place given is the added atom's, and the trap may lie several Å from it.", "The defect may have further levels in its own layer's wider gap, since a charge whose orbital lies in the bands of amorphous InGaZn₄O₇ can't be kept on it here.", "In HSE06 the valence band of amorphous HfO₂ reaches into the gap of amorphous InGaZn₄O₇, to 0.16 eV, so a level or a Fermi level under that lies in that band."], "conventions": "Edges, levels and orbitals count from each functional's own valence edge of amorphous InGaZn₄O₇, where that layer comes nearest to the defect. A formation energy has the Fermi level there, and exchanges atoms with F₂ molecules. Atoms keep their numbers in the clean stack. The near atoms' places count from the defect's centre, with z across the layers. Each is at its periodic image nearest that, so a bond may cross the cell's edge. An IAO charge is an atom's charge in our DFT code's intrinsic atomic orbitals. A distortion includes any shift of whole layers against each other, which so small a cell can exaggerate.", "band_edges_eV": {"HSE06": {"amorphous InGaZn₄O₇": {"valence": 0.0, "conduction": 2.47}, "amorphous HfO₂": {"valence": 0.16, "conduction": 5.72}}, "HISS": {"amorphous InGaZn₄O₇": {"valence": 0.0, "conduction": 3.4}, "amorphous HfO₂": {"valence": 0.19, "conduction": 6.55}}, "TASK": {"amorphous InGaZn₄O₇": {"valence": 0.0, "conduction": 2.25}, "amorphous HfO₂": {"valence": -0.01, "conduction": 5.31}}, "r²SCAN": {"amorphous InGaZn₄O₇": {"valence": 0.0, "conduction": 1.32}, "amorphous HfO₂": {"valence": 0.04, "conduction": 4.48}}}, "lowest held charges as the Fermi level rises through the gap of amorphous InGaZn₄O₇": {"HSE06": ["+1", "−1"], "HISS": ["+1", "−1"], "TASK": ["+1", "−1"], "r²SCAN": ["+1", "−1"]}, "charge_transition_levels": [{"charges": "+1/0", "eV": {"HSE06": 1.82, "HISS": 2.31, "TASK": 0.71, "r²SCAN": 0.74}, "against amorphous InGaZn₄O₇": {"in the gap": ["HSE06", "HISS", "TASK", "r²SCAN"]}, "in_HSE06": {"both_charges_can_be_the_lowest": false, "mass_weighted_distortion_angstrom_root_u": 19.4, "note": "The two charges differ in their bonds, so the distortion and any relaxation energy include that rebonding, which may have a barrier.", "from the edges of amorphous InGaZn₄O₇, eV": {"over_valence": 1.82, "under_conduction": 0.65}, "from the edges of amorphous HfO₂, eV": {"over_valence": 1.66, "under_conduction": 3.9}, "eV in a cell of twice the area": 1.83}}, {"charges": "+1/−1", "eV": {"HSE06": 1.53, "HISS": 2.04, "TASK": 0.63, "r²SCAN": 0.59}, "against amorphous InGaZn₄O₇": {"in the gap": ["HSE06", "HISS", "TASK", "r²SCAN"]}, "in_HSE06": {"both_charges_can_be_the_lowest": true, "mass_weighted_distortion_angstrom_root_u": 21.4, "note": "The two charges differ in their bonds, so the distortion and any relaxation energy include that rebonding, which may have a barrier.", "from the edges of amorphous InGaZn₄O₇, eV": {"over_valence": 1.53, "under_conduction": 0.94}, "from the edges of amorphous HfO₂, eV": {"over_valence": 1.37, "under_conduction": 4.18}, "eV in a cell of twice the area": 1.53}}, {"charges": "0/−1", "eV": {"HSE06": 1.25, "HISS": 1.76, "TASK": 0.54, "r²SCAN": 0.45}, "against amorphous InGaZn₄O₇": {"in the gap": ["HSE06", "HISS", "TASK", "r²SCAN"]}, "in_HSE06": {"both_charges_can_be_the_lowest": false, "mass_weighted_distortion_angstrom_root_u": 10.9, "note": "The two charges differ in their bonds, so the distortion and any relaxation energy include that rebonding, which may have a barrier.", "from the edges of amorphous InGaZn₄O₇, eV": {"over_valence": 1.25, "under_conduction": 1.23}, "from the edges of amorphous HfO₂, eV": {"over_valence": 1.08, "under_conduction": 4.47}, "at the fixed atoms of charge 0": {"vertical_level_eV": 2.99, "relaxation_energy_eV": 1.74}, "eV in a cell of twice the area": 1.22}}], "U = E(q+1) + E(q−1) − 2E(q), in eV, by q": {"0": {"HSE06": -0.57, "HISS": -0.55, "TASK": -0.17, "r²SCAN": -0.29}}, "charge_states": [{"charge": "+1", "formation_energy_eV": {"HSE06": -3.18, "HISS": -3.82, "r²SCAN": -2.43}, "in_HSE06": {"net_spin_moment_mu_B": 0, "atoms": [{"atom": "F264", "bonds_angstrom": {"Hf150": 2.137, "Hf176": 2.295, "Hf159": 2.7}, "bond_angles_degrees": [103.9, 123.7, 128.4], "iao_charge": -0.52}, {"atom": "O80", "bonds_angstrom": {"O251": 1.451, "Hf159": 2.097, "Hf172": 2.254}, "bond_angles_degrees": [71.1, 90.0, 104.4], "iao_charge": -0.4, "iao_charge_in_the_clean_stack": -0.8}, {"atom": "Hf150", "bonds_angstrom": {"O191": 2.021, "O195": 2.026, "O239": 2.069, "O245": 2.073, "F264": 2.137, "O196": 2.463}, "iao_charge": 1.62, "iao_charge_in_the_clean_stack": 1.57}, {"atom": "Hf176", "bonds_angstrom": {"O234": 2.002, "O199": 2.028, "O185": 2.063, "O125": 2.071, "O96": 2.078, "F264": 2.295}, "iao_charge": 1.56, "iao_charge_in_the_clean_stack": 1.56}, {"atom": "O119", "bonds_angstrom": {"Hf165": 2.016, "Hf152": 2.05, "Hf180": 2.113}, "bond_angles_degrees": [97.1, 125.1, 137.8], "iao_charge": -0.76, "iao_charge_in_the_clean_stack": -0.77}, {"atom": "Hf171", "bonds_angstrom": {"O94": 1.926, "O88": 2.053, "O248": 2.071, "O75": 2.1, "O247": 2.158, "O202": 2.455}, "iao_charge": 1.53, "iao_charge_in_the_clean_stack": 1.5}], "new_bonds_angstrom": {"O80–Hf172": 2.25, "O80–O251": 1.45, "Hf150–F264": 2.14, "Hf159–F264": 2.7, "Hf171–O202": 2.46, "Hf176–F264": 2.3}, "broken_bonds_angstrom": {"O80–Hf150": 3.35, "O80–Hf176": 4.62, "O119–Hf171": 3.13}, "largest_move_of_a_host_atom_angstrom": {"within 5 Å": 2.37, "beyond": 0.41}, "included_correction_for_periodic_images_eV": 0.03, "near_atoms_angstrom": {"F264": [0.04, -0.38, -0.76], "O82": [-0.55, 0.75, 1.66], "Hf176": [1.46, 1.41, -0.93], "Hf159": [-1.41, -1.19, 1.37], "O80": [-2.49, -0.92, -0.41], "O96": [2.44, 0.8, 0.8], "O199": [-0.25, 2.05, -1.81], "Hf150": [0.22, -2.14, -1.96], "O239": [1.72, -2.32, -0.55], "O196": [-0.81, -2.85, 0.16], "O75": [0.29, -1.88, 2.32], "O234": [2.35, 0.0, -2.04], "Hf165": [1.53, 0.73, 2.66], "O251": [-3.21, 0.19, 0.2], "Hf181": [-2.05, 2.21, 1.41], "O191": [-0.07, -0.89, -3.52], "O125": [1.6, 3.3, -0.09], "Hf163": [1.04, -3.41, 1.04], "O233": [-2.81, 2.65, -0.36], "O247": [-1.8, -0.9, 3.44], "O185": [2.74, 2.54, -2.09], "O195": [-1.33, -3.42, -2.24], "O119": [0.42, 0.75, 4.35], "O245": [1.85, -2.91, -2.97], "Hf152": [-1.61, 0.96, 4.42], "Hf172": [-4.58, -1.6, 0.1], "Hf171": [-0.37, -2.28, 4.28], "O94": [-1.61, -3.66, 3.78], "O248": [1.44, -3.25, 4.57], "O88": [-0.72, -0.95, 5.8], "Hf180": [0.73, 0.5, 6.42], "O202": [-0.79, -3.65, 6.27]}}, "change of HSE06's formation energy in a cell of twice the area, eV": 0.03, "higher_forms_without_the_electronic_search": {"HSE06": [{"eV_higher": 0.18, "net_spin_moment_mu_B": 0, "new_bonds_angstrom": {"O94–Hf153": 2.81, "O141–O227": 1.45, "Hf165–F264": 2.13, "Hf177–F264": 2.12, "Hf180–O227": 2.3}, "broken_bonds_angstrom": {"O119–Hf171": 3.04, "Hf165–O227": 3.12}}], "r²SCAN": [{"eV_higher": 0.12, "net_spin_moment_mu_B": 0, "new_bonds_angstrom": {"O141–O227": 1.49, "Hf165–F264": 2.14, "Hf177–F264": 2.12, "Hf180–O227": 2.3}, "broken_bonds_angstrom": {"O119–Hf171": 3.02, "Hf165–O227": 3.1}}, {"eV_higher": 0.15, "net_spin_moment_mu_B": 0, "new_bonds_angstrom": {"O80–Hf167": 2.15, "O80–O191": 1.5, "Hf150–F264": 2.21, "Hf159–F264": 2.36, "Hf176–F264": 2.4}, "broken_bonds_angstrom": {"O80–Hf159": 4.27, "O80–Hf176": 4.05}}, {"eV_higher": 0.26, "net_spin_moment_mu_B": 0, "new_bonds_angstrom": {"O80–O239": 1.49, "O94–Hf153": 2.51, "O133–Hf144": 2.35, "Hf150–F264": 2.31, "Hf158–O200": 2.78, "Hf159–O239": 2.28, "Hf163–F264": 2.21, "Hf170–F264": 2.17, "Hf176–O239": 2.37, "Hf179–O198": 2.77}, "broken_bonds_angstrom": {"O70–Hf153": 2.97, "O80–Hf176": 3.39, "O119–Hf171": 3.02, "Hf144–O200": 3.31, "Hf150–O234": 3.16, "Hf163–O239": 3.61, "Hf170–O239": 3.76}}, {"eV_higher": 0.31, "net_spin_moment_mu_B": 0, "new_bonds_angstrom": {"O80–Hf167": 2.15, "O80–O191": 1.51, "O82–Hf152": 2.48, "Hf150–O243": 2.23, "Hf159–F264": 2.28, "Hf171–O202": 2.65, "Hf176–F264": 2.22}, "broken_bonds_angstrom": {"Zn24–O68": 2.48, "Zn29–O243": 2.43, "Zn36–O243": 2.49, "O80–Hf159": 4.31, "O80–Hf176": 3.89, "O119–Hf171": 3.13, "Hf147–O229": 2.93, "Hf150–O196": 2.91, "Hf150–O234": 3.24, "Hf164–O233": 2.96}}]}}, {"charge": "0", "formation_energy_eV": {"HSE06": -1.36, "HISS": -1.5, "r²SCAN": -1.69}, "in_HSE06": {"net_spin_moment_mu_B": 1, "atoms": [{"atom": "F264", "bonds_angstrom": {"Hf176": 2.196, "Hf159": 2.267}, "bond_angles_degrees": [164.7], "iao_charge": -0.55}, {"atom": "O80", "bonds_angstrom": {"Hf150": 2.013, "Hf167": 2.082}, "bond_angles_degrees": [120.4], "iao_charge": -0.5, "iao_charge_in_the_clean_stack": -0.8}, {"atom": "O191", "bonds_angstrom": {"Zn29": 1.88, "Hf150": 2.102, "Hf167": 2.122}, "bond_angles_degrees": [114.6, 115.6, 117.2], "iao_charge": -0.83, "iao_charge_in_the_clean_stack": -0.91}, {"atom": "Zn24", "bonds_angstrom": {"O84": 1.959, "O129": 1.965, "O236": 2.019, "O78": 2.155}, "bond_angles_degrees": [86.7, 87.3, 97.5, 97.7, 113.7, 148.6], "iao_charge": 1.5, "iao_charge_in_the_clean_stack": 1.5}, {"atom": "O68", "bonds_angstrom": {"Zn29": 1.926, "Zn36": 1.938, "In20": 2.081}, "bond_angles_degrees": [94.7, 95.5, 124.5], "iao_charge": -1.18, "iao_charge_in_the_clean_stack": -1.2}, {"atom": "Zn29", "bonds_angstrom": {"O191": 1.88, "O68": 1.926, "O116": 2.057, "O122": 2.135}, "bond_angles_degrees": [86.1, 97.6, 104.7, 108.1, 112.0, 146.1], "iao_charge": 1.49, "iao_charge_in_the_clean_stack": 1.49}, {"atom": "O243", "bonds_angstrom": {"Hf175": 2.04, "Hf174": 2.172, "Hf150": 2.18}, "bond_angles_degrees": [98.2, 101.8, 135.0], "iao_charge": -0.86, "iao_charge_in_the_clean_stack": -0.95}, {"atom": "Zn36", "bonds_angstrom": {"O68": 1.938, "O220": 2.002, "O190": 2.061, "O97": 2.082}, "bond_angles_degrees": [79.8, 86.0, 104.3, 104.9, 134.4, 157.8], "iao_charge": 1.49, "iao_charge_in_the_clean_stack": 1.49}], "new_bonds_angstrom": {"Zn24–O78": 2.15, "O80–Hf167": 2.08, "O82–Hf152": 2.33, "Hf150–O243": 2.18, "Hf159–F264": 2.27, "Hf171–O202": 2.65, "Hf176–F264": 2.2}, "broken_bonds_angstrom": {"Zn24–O68": 2.76, "Zn29–O243": 2.53, "Zn36–O243": 2.46, "O80–Hf159": 3.78, "O80–Hf176": 3.55, "O119–Hf171": 3.16, "Hf147–O229": 2.95, "Hf150–O196": 3.14, "Hf150–O234": 3.18, "Hf164–O233": 3.02}, "largest_move_of_a_host_atom_angstrom": {"within 5 Å": 1.88, "beyond": 0.39}, "hirshfeld_spins": {"O80": 0.63, "O191": 0.29}, "hyperfine_couplings_MHz": [{"atom": "O80", "isotope": "O-17", "isotropic": -36.3, "principal_values": [-250.9, 69.7, 72.4]}, {"atom": "O191", "isotope": "O-17", "isotropic": -53.1, "principal_values": [-158.7, -0.6, -0.2]}, {"atom": "F264", "isotope": "F-19", "isotropic": 10.2, "principal_values": [-1.5, -1.2, 33.3]}, {"atom": "Hf167", "isotope": "Hf-177", "isotropic": -23.8, "principal_values": [-25.9, -24.6, -21.1]}], "localised_orbitals": [{"eV": 2.78, "spin": "down", "filling": 0.0, "share_on_the_near_atoms": 0.6, "largest_shares": {"O80": 0.54, "O191": 0.25}}], "included_correction_for_periodic_images_eV": 0.0, "near_atoms_angstrom": {"F264": [0.0, 0.0, 0.0], "Hf176": [1.43, 1.42, -0.87], "Hf159": [-1.56, -1.01, 1.29], "O82": [-0.73, 0.94, 2.16], "O80": [-0.95, -0.7, -2.43], "O96": [2.46, 0.89, 0.85], "O199": [-0.17, 2.07, -1.89], "O75": [0.25, -1.71, 2.29], "O239": [1.42, -2.38, -0.84], "O196": [-1.09, -2.76, 0.32], "O251": [-3.02, 0.0, 0.22], "O234": [2.26, 0.02, -2.02], "Hf165": [1.44, 0.76, 2.68], "Hf150": [0.2, -2.35, -2.52], "Hf181": [-2.13, 2.28, 1.49], "Hf163": [0.87, -3.29, 0.94], "O233": [-2.55, 2.51, -0.4], "Hf167": [-0.52, 0.96, -3.61], "O191": [0.45, -0.89, -4.01], "O129": [-1.75, 0.4, -5.24], "O243": [-0.19, -3.46, -4.35], "O236": [-3.29, -2.43, -4.37], "Zn29": [0.38, -1.47, -5.8], "Hf175": [-2.12, -4.08, -4.06], "Hf174": [1.73, -4.47, -4.52], "Zn24": [-2.85, -1.12, -5.84], "O116": [1.99, -2.74, -5.99], "O78": [-4.57, 0.0, -5.18], "O122": [0.56, 0.25, -7.05], "O68": [-0.71, -2.21, -7.2], "O190": [0.54, 5.37, -5.72], "Zn36": [-0.32, -4.06, -6.73], "O220": [-2.07, -4.78, -6.07], "O84": [-3.71, -2.09, -7.31], "In20": [0.21, -1.17, -8.75], "O97": [1.07, -4.68, -8.15]}}, "change of HSE06's formation energy in a cell of twice the area, eV": 0.05, "higher_forms_without_the_electronic_search": {"HSE06": [{"eV_higher": 0.15, "net_spin_moment_mu_B": 1, "new_bonds_angstrom": {"Zn24–O78": 2.12, "Zn64–O97": 2.28, "O80–Hf167": 2.16, "O82–Hf152": 2.18, "Hf150–O243": 2.25, "Hf159–F264": 2.45, "Hf165–F264": 2.29, "Hf171–O202": 2.42, "Hf176–F264": 2.2}, "broken_bonds_angstrom": {"Zn24–O68": 2.96, "Zn29–O243": 2.61, "Zn36–O243": 2.49, "O80–Hf159": 3.73, "O119–Hf171": 3.26, "Hf147–O229": 2.93, "Hf150–O196": 3.24, "Hf182–O192": 2.92}}], "r²SCAN": [{"eV_higher": 0.14, "net_spin_moment_mu_B": 1, "new_bonds_angstrom": {"Zn24–O78": 2.14, "O80–Hf167": 2.16, "O82–Hf152": 2.19, "Hf150–O243": 2.27, "Hf159–F264": 2.44, "Hf165–F264": 2.29, "Hf171–O202": 2.42, "Hf176–F264": 2.2}, "broken_bonds_angstrom": {"Zn24–O68": 2.9, "Zn29–O243": 2.58, "Zn36–O243": 2.48, "O80–Hf159": 3.72, "O119–Hf171": 3.25, "Hf147–O229": 2.93, "Hf150–O196": 3.23, "Hf182–O192": 2.92}}, {"eV_higher": 0.19, "net_spin_moment_mu_B": 1, "new_bonds_angstrom": {"Hf149–F264": 2.43, "Hf165–F264": 2.36, "Hf177–F264": 2.16, "Hf179–O198": 2.74}, "broken_bonds_angstrom": {"Ga3–O67": 2.63, "O119–Hf171": 3.14}}, {"eV_higher": 0.3, "net_spin_moment_mu_B": 1, "new_bonds_angstrom": {"O80–Hf167": 2.36, "O82–Hf152": 2.38, "O131–Hf175": 2.52, "Hf150–O243": 2.29, "Hf154–O250": 2.67, "Hf159–F264": 2.12, "Hf165–F264": 2.27, "Hf176–F264": 2.18, "Hf181–O237": 2.53}, "broken_bonds_angstrom": {"Zn29–O243": 2.57, "O80–Hf176": 3.48, "Hf147–O229": 3.0, "Hf149–O262": 2.94, "Hf150–O196": 2.92, "Hf150–O234": 3.37, "Hf159–O200": 2.99, "Hf159–O247": 3.22, "Hf160–O227": 3.19, "Hf164–O233": 3.15, "Hf181–O251": 2.97}}, {"eV_higher": 0.75, "net_spin_moment_mu_B": 1, "new_bonds_angstrom": {"O80–Hf172": 2.22, "Hf150–F264": 2.17, "Hf159–F264": 2.38, "Hf176–F264": 2.33}, "broken_bonds_angstrom": {"O80–Hf150": 2.94, "O80–Hf176": 4.73}}]}}, {"charge": "−1", "formation_energy_eV": {"HSE06": -0.12, "HISS": 0.26, "r²SCAN": -1.24}, "in_HSE06": {"net_spin_moment_mu_B": 0, "atoms": [{"atom": "F264", "bonds_angstrom": {"Hf176": 2.186, "Hf165": 2.294, "Hf159": 2.436}, "bond_angles_degrees": [101.0, 104.2, 146.3], "iao_charge": -0.51}, {"atom": "Zn24", "bonds_angstrom": {"O129": 1.95, "O84": 1.962, "O236": 2.021, "O78": 2.126}, "bond_angles_degrees": [86.8, 88.1, 97.5, 100.4, 114.2, 147.7], "iao_charge": 1.5, "iao_charge_in_the_clean_stack": 1.5}, {"atom": "O68", "bonds_angstrom": {"Zn36": 1.93, "Zn29": 1.934, "In20": 2.063}, "bond_angles_degrees": [93.5, 95.0, 128.9], "iao_charge": -1.18, "iao_charge_in_the_clean_stack": -1.2}, {"atom": "Zn29", "bonds_angstrom": {"O191": 1.84, "O68": 1.934, "O116": 2.048, "O122": 2.149}, "bond_angles_degrees": [86.7, 97.6, 107.7, 110.0, 113.8, 139.1], "iao_charge": 1.48, "iao_charge_in_the_clean_stack": 1.49}, {"atom": "O243", "bonds_angstrom": {"Hf175": 1.977, "Hf174": 2.108, "Hf150": 2.389}, "bond_angles_degrees": [99.5, 99.7, 136.0], "iao_charge": -0.86, "iao_charge_in_the_clean_stack": -0.95}, {"atom": "Zn36", "bonds_angstrom": {"O68": 1.93, "O220": 2.012, "O190": 2.04, "O97": 2.123}, "bond_angles_degrees": [79.9, 87.0, 102.3, 104.4, 134.0, 160.1], "iao_charge": 1.49, "iao_charge_in_the_clean_stack": 1.49}, {"atom": "O80", "bonds_angstrom": {"Hf150": 2.013, "Hf167": 2.084, "Hf176": 2.301}, "bond_angles_degrees": [94.1, 105.9, 125.3], "iao_charge": -0.77, "iao_charge_in_the_clean_stack": -0.8}, {"atom": "Hf159", "bonds_angstrom": {"O251": 2.048, "O196": 2.057, "O200": 2.104, "O247": 2.119, "O75": 2.142, "O82": 2.276, "F264": 2.436}, "iao_charge": 1.55, "iao_charge_in_the_clean_stack": 1.54}], "new_bonds_angstrom": {"Zn24–O78": 2.13, "Zn64–O97": 2.25, "O80–Hf167": 2.08, "O82–Hf152": 2.19, "Hf150–O243": 2.39, "Hf159–F264": 2.44, "Hf165–F264": 2.29, "Hf171–O202": 2.44, "Hf176–F264": 2.19}, "broken_bonds_angstrom": {"Zn24–O68": 2.9, "Zn29–O243": 2.53, "Zn36–O243": 2.41, "O80–Hf159": 3.63, "O119–Hf171": 3.23, "Hf147–O229": 2.93, "Hf150–O196": 3.19, "Hf164–O233": 2.91}, "largest_move_of_a_host_atom_angstrom": {"within 5 Å": 1.1, "beyond": 0.46}, "included_correction_for_periodic_images_eV": 0.02, "near_atoms_angstrom": {"F264": [0.46, 0.0, 0.6], "O80": [-0.18, -0.2, -1.81], "Hf176": [1.34, 1.28, -0.93], "Hf159": [-1.57, -1.06, 1.44], "O82": [-0.83, 0.93, 2.27], "O251": [-2.83, 0.19, 0.42], "O239": [1.47, -2.38, -0.78], "O96": [2.59, 1.05, 0.79], "O196": [-1.1, -2.74, 0.36], "O199": [-0.14, 2.32, -1.91], "Hf165": [1.41, 0.73, 2.56], "O75": [0.18, -1.85, 2.4], "O234": [2.42, -0.01, -2.01], "Hf150": [0.24, -2.06, -2.45], "Hf181": [-2.24, 2.14, 1.43], "Hf163": [0.86, -3.34, 0.96], "Hf167": [-0.53, 0.94, -3.52], "O233": [-2.61, 2.66, -0.44], "O247": [-1.98, -0.94, 3.52], "O191": [0.23, -0.89, -4.11], "O200": [-3.42, -1.97, 1.84], "O243": [-0.14, -3.44, -4.37], "O129": [-1.76, 0.45, -5.26], "O236": [-3.27, -2.37, -4.34], "Hf175": [-2.02, -3.95, -4.03], "Zn29": [0.42, -1.46, -5.84], "Hf174": [1.71, -4.44, -4.45], "Zn24": [-2.88, -1.05, -5.81], "O78": [-4.56, 0.04, -5.12], "O116": [2.02, -2.73, -5.99], "O122": [0.57, 0.28, -7.1], "O68": [-0.66, -2.24, -7.25], "Zn36": [-0.29, -4.05, -6.69], "O190": [0.56, 5.38, -5.69], "O220": [-2.06, -4.75, -6.04], "O84": [-3.69, -2.06, -7.29], "In20": [0.22, -1.16, -8.77], "O97": [1.11, -4.71, -8.15]}}, "change of HSE06's formation energy in a cell of twice the area, eV": 0.02, "higher_forms_without_the_electronic_search": {"HSE06": [{"eV_higher": 0.03, "net_spin_moment_mu_B": 0, "new_bonds_angstrom": {"Zn24–O78": 2.14, "Zn64–O97": 2.25, "O80–Hf167": 2.01, "O82–Hf152": 2.24, "Hf150–O243": 2.26, "Hf159–F264": 2.35, "Hf165–F264": 2.73, "Hf171–O202": 2.63, "Hf176–F264": 2.15}, "broken_bonds_angstrom": {"Zn24–O68": 2.84, "Zn29–O243": 2.52, "Zn36–O243": 2.41, "O80–Hf159": 3.52, "O80–Hf176": 3.24, "O119–Hf171": 3.17, "Hf147–O229": 2.95, "Hf150–O196": 3.21, "Hf164–O233": 3.04}}], "r²SCAN": [{"eV_higher": 0.12, "net_spin_moment_mu_B": 0, "new_bonds_angstrom": {"Hf149–F264": 2.29, "Hf155–O253": 2.8, "Hf165–F264": 2.7, "Hf171–O227": 2.28, "Hf177–F264": 2.08, "Hf179–O198": 2.47, "Hf180–O227": 2.32, "Hf183–O253": 2.34}, "broken_bonds_angstrom": {"Ga3–O67": 2.94, "O119–Hf171": 3.53, "Hf160–O227": 3.24, "Hf180–O253": 2.97}}, {"eV_higher": 0.35, "net_spin_moment_mu_B": 0, "new_bonds_angstrom": {"O80–Hf167": 2.59, "O82–Hf152": 2.29, "O94–Hf153": 2.44, "O133–Hf144": 2.45, "Hf159–F264": 2.36, "Hf165–F264": 2.21, "Hf171–O202": 2.66, "Hf176–F264": 2.19}, "broken_bonds_angstrom": {"O70–Hf153": 3.07, "O75–Hf165": 3.04, "O80–Hf176": 3.34, "O119–Hf171": 3.25, "Hf144–O200": 3.26, "Hf147–O229": 2.86, "Hf150–O234": 3.21, "Hf159–O247": 2.96, "Hf160–O227": 2.86, "Hf164–O233": 2.91}}, {"eV_higher": 0.86, "net_spin_moment_mu_B": 0, "new_bonds_angstrom": {"Zn46–O245": 2.06, "O82–Hf152": 2.75, "Hf163–F264": 2.16, "Hf170–F264": 2.17}, "broken_bonds_angstrom": {"Zn36–O243": 2.38, "Hf147–O229": 2.9, "Hf150–O234": 3.18, "Hf150–O245": 3.44, "Hf164–O233": 2.99}}]}}], "agreement_of_the_functionals": {"formation_energies_of_one_sign": "2 of 3"}, "run_times": ["r²SCAN relaxation in our DFT code, 22 runs (263 to 264 atoms): 108 to 1,511 s each on 16 vCPUs (AMD EPYC).", "search of the defect's forms with the learned potential PET-MAD, 2 runs (264 atoms): 403 to 528 s each on 16 vCPUs (AMD EPYC, Intel Xeon).", "r²SCAN single point with a search for lower states in our DFT code, 7 runs (263 to 264 atoms): 173 to 335 s each on 32 vCPUs (AMD EPYC).", "r²SCAN rough single points on the proposed forms in our DFT code, 8 runs (264 atoms): 237 to 281 s each on 16 vCPUs (AMD EPYC, Intel Xeon).", "relaxations with a learned potential, and not DFT, 6 runs (264 atoms): 9 to 19 s each on one shared H100.", "HSE06 relaxation in our DFT code, 2 runs (263 to 526 atoms): 42 to 44 s each on one H200.", "HSE06 single point with a search for lower states in our DFT code (263 atoms): 1,211 s on 32 vCPUs (AMD EPYC).", "HSE06 relaxation in our DFT code, 6 runs (264 atoms): 356 to 1,253 s each on 32 vCPUs (AMD EPYC, Intel Xeon).", "HSE06 single point with a search for lower states in our DFT code, 6 runs (264 atoms): 63 to 120 s each on one H100.", "r²SCAN relaxation in our DFT code, 2 runs (263 to 264 atoms): 18 to 21 s each on one H100.", "HSE06 relaxation in our DFT code, 4 runs (264 to 527 atoms): 34 to 186 s each on one H100.", "HISS single point with a search for lower states in our DFT code, 3 runs (264 atoms): 90 to 106 s each on one H100.", "HISS single point with a search for lower states in our DFT code (263 atoms): 1,617 s on 32 vCPUs (AMD EPYC).", "TASK single point with a search for lower states in our DFT code, 3 runs (264 atoms): 20 to 23 s each on one H100.", "TASK single point with a search for lower states in our DFT code (263 atoms): 174 s on 32 vCPUs (AMD EPYC)."]}